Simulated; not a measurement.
{"formula": "Cu2AlBS4", "space_group": "I-4", "property": "Seebeck coefficient against doping and temperature", "of": {"carriers": "holes"}, "method": {"name": "Boltzmann equation at a constant relaxation time, on HSE06's bands with spin–orbit coupling, as our own script fitted them to its levels and r²SCAN's", "program": "The DFT code and BoltzTraP2 26.3.1"}, "notes": ["BoltzTraP2 interpolated the bands from 274 k-points that symmetry leaves distinct, and misses further points near the edges by about 1 meV.", "Each mass is that of one parabolic band with as many holes and the same conductivity or Seebeck coefficient.", "The values without an axis are for grains of all orientations side by side.", "While one sign of carrier conducts, the coefficient depends on how the relaxation time changes with energy, and not on its length. The second set of values has scattering in proportion to the density of states, which in doped crystals missed measurements by more, nearly always falling short, and sometimes had the wrong sign.", "Doping only moves the Fermi level in the static crystal's bands, which is crude at 10²¹ per cm³. Phonon drag and polarons are left out, and whether the crystal can be so doped or so heated isn't calculated.", "The remaining notes are on the crystal's structure and ground state.", "r²SCAN puts Cu's and Ag's filled d levels too high, so such a compound's gap is typically 0.6 to 1.1 eV too narrow, and can close."], "caution": "Some of these results are doubtful; see the notes after them.", "values": {"net_doping_per_cm3": [1e+18, 1e+19, 1e+20, 1e+21], "seebeck_coefficient_microvolt_per_K": {"300 K": [586, 391, 222, 111], "600 K": [740, 542, 349, 178], "900 K": [801, 603, 406, 217]}, "seebeck_coefficient_with_scattering_by_density_of_states_microvolt_per_K": {"300 K": [459, 266, 104, 23], "600 K": [605, 407, 218, 78], "900 K": [695, 497, 303, 136]}, "seebeck_coefficient_by_axis_microvolt_per_K": {"a": {"300 K": [599, 404, 228, 113], "600 K": [746, 548, 354, 181], "900 K": [805, 607, 410, 220]}, "c": {"300 K": [565, 372, 210, 106], "600 K": [728, 531, 339, 171], "900 K": [793, 595, 398, 210]}}, "conductivity_over_relaxation_time_1e18_per_ohm_m_s": {"300 K": [0.024, 0.24, 2.2, 19], "600 K": [0.018, 0.18, 1.8, 16], "900 K": [0.014, 0.14, 1.4, 13]}, "conductivity_over_relaxation_time_by_axis_1e18_per_ohm_m_s": {"a": {"300 K": [0.021, 0.21, 2.1, 18], "600 K": [0.018, 0.18, 1.7, 16], "900 K": [0.014, 0.14, 1.4, 13]}, "c": {"300 K": [0.029, 0.28, 2.5, 20], "600 K": [0.019, 0.19, 1.9, 16], "900 K": [0.015, 0.15, 1.4, 13]}}, "fermi_level_below_the_valence_band_top_eV": {"300 K": [-0.1, -0.04, 0.03, 0.14], "600 K": [-0.28, -0.16, -0.04, 0.1], "900 K": [-0.5, -0.33, -0.15, 0.05]}, "conductivity_mass_in_electron_masses": {"300 K": [1.2, 1.2, 1.3, 1.5], "600 K": [1.5, 1.6, 1.6, 1.8], "900 K": [2.0, 2.0, 2.0, 2.2]}, "seebeck_mass_in_electron_masses": {"300 K": [2.0, 2.1, 2.5, 4.1], "600 K": [3.4, 3.4, 3.5, 3.9], "900 K": [3.6, 3.6, 3.6, 3.7]}, "highest_power_factor_over_relaxation_time_1e10_W_per_m_K2_s": {"300 K": 23, "600 K": 50, "900 K": 61}, "doping_at_that_power_factor_per_cm3": {"300 K": 1e+21, "600 K": 1e+21, "900 K": 1e+21}, "seebeck_coefficient_at_that_power_factor_microvolt_per_K": {"300 K": 111, "600 K": 178, "900 K": 217}, "gap_of_these_bands_eV": 2.99}, "structure": {"cell": {"a": 5.122, "c": 9.85}, "sites": [["Cu", "2a", 0, 0, 0], ["Cu", "2c", 0, 0.5, 0.25], ["Al", "2b", 0, 0, 0.5], ["B", "2d", 0, 0.5, 0.75], ["S", "8g", 0.2192, 0.2794, 0.6362]], "relaxed_in": "r²SCAN", "starting_structure": "a calculated one, made by putting other elements into a structure from the Materials Project or the Crystallography Open Database and relaxing it with the learned potential PET-OMat"}, "ground_state": {"method": "r²SCAN", "program": "dft", "energy_above_hull_meV_per_atom": 12, "magnetic_order": "none"}, "notes_on_the_results": {"notes": ["The bands are r²SCAN's, corrected by a fit to HSE06's own levels at 46 k-points. Near the edges the fit misses a point that is left out of it by about 2 meV, on average.", "The bands have a gap of 2.99 eV, against a gap of 2.14 eV in r²SCAN with spin–orbit coupling.", "Within 0.3 eV of their top, the valence bands have maxima at Γ (one valley), at a point near k = (0.56, 0.02, 0.01) (4 valleys, with one spin, 0.15 eV lower), at Γ (one valley, shared by 2 bands, 0.16 eV lower) and at a point near k = (0.56, 0.02, 0.01) (4 valleys, with one spin, 0.17 eV lower). Here k is in the reciprocal axes of the conventional cell. Valleys with a barrier of under 15 meV between them count as one. Where the coupling parts the spins, a valley that is named for a point may lie beside it.", "The highest power factor is sought among the dopings of 10¹⁷ to 10²¹ per cm³ that give the coefficient the carriers' own sign, and leave the Fermi level within 0.5 eV of the gap. At 300, 600 and 900 K it is still rising at one of those limits."], "on_the_method": {"known_error": "In our only tests with gaps over 1 eV in r²SCAN, on three oxides and TiCoSb, whose gaps reach 2.2 eV, it fell short of all 14 measured coefficients, typically by a third."}}, "run_times": {"this_property": ["r²SCAN+SOC single point with band energies, 4 runs (8 atoms, 75 k-points): from 9 s (bands at 40 k-points) to 24 s (bands at 142 k-points) on 16 vCPUs (AMD EPYC), summing to 63 s.", "r²SCAN+SOC single point with band energies, 2 runs (8 atoms, 75 k-points): 16 s (bands at 18 k-points) and 19 s (bands at 14 k-points) on 4 vCPUs (AMD EPYC).", "Gaussian-process model of a hybrid's correction to the bands, 3 runs: 1 to 3 s each on 4 vCPUs (AMD EPYC), summing to 6 s.", "HSE06+SOC single point with band energies, 2 runs (8 atoms, 4×4×4 k-mesh, light settings): 2.1 min (bands at 14 k-points) and 2.2 min (bands at 18 k-points) on 16 vCPUs (AMD EPYC).", "BoltzTraP2, band interpolation and Boltzmann transport (8 atoms, 16 bands, 274 irreducible k-points): 11 s on 4 vCPUs (AMD EPYC).", "BoltzTraP2, band interpolation and search for valleys (8 atoms, 16 bands, 274 irreducible k-points): 5 s on 4 vCPUs (AMD EPYC).", "Together these used 89 vCPU-minutes."]}}